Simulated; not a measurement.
{"series": "Ions by the loss of Cl from PClₙ, in the gas", "what_changes": "the number of Cl ligands, n", "about": "These values are gathered from the members' own records, and the series may have further members that aren't given here. A pair of members is compared in the methods that have both. The methods disagree on it if two put it in opposite orders, each by more than any stated margin, and it's otherwise too close to tell if one is within that margin. Signs are counted likewise. A percentage is null where the mean size is within the margin. Agreement between methods doesn't show that they're right.", "quantities": [{"quantity": "the threshold at 0 K of dissociative attachment, with the electron on what is lost, in eV", "methods_and_checks": ["A threshold is the least energy that an electron has to bring for the parts at rest, with no barrier or resonance calculated, and a negative one means that the step gives out energy. Single points in PySCF, in a triple-zeta basis with diffuse functions (quadruple zeta for CCSD(T)), on ωB97X-D3(BJ) structures, with a shared spin–orbit shift and, unless the value is vertical, zero-point energy. A member may never have been made. Each ion has the lowest form that any start reached. Other isomers weren't searched for, and may lie lower. Thresholds of attachment aren't checked against measurements."], "members": [{"member": "e⁻ + PCl → P + Cl⁻", "ωB97M-V": -0.15, "PBE0-D3(BJ)": -0.05, "r²SCAN-D4": -0.07, "B2GP-PLYP-D3(BJ)": -0.24, "CCSD(T)": -0.33}, {"member": "e⁻ + PCl2 → PCl + Cl⁻", "ωB97M-V": -0.19, "PBE0-D3(BJ)": -0.15, "r²SCAN-D4": -0.19, "B2GP-PLYP-D3(BJ)": -0.27, "CCSD(T)": -0.3}, {"member": "e⁻ + PCl3 → PCl2 + Cl⁻", "ωB97M-V": -0.27, "PBE0-D3(BJ)": -0.28, "r²SCAN-D4": -0.34, "B2GP-PLYP-D3(BJ)": -0.33, "CCSD(T)": -0.3}, {"member": "e⁻ + PCl4 → PCl3 + Cl⁻", "ωB97M-V": -2.68, "PBE0-D3(BJ)": -2.39, "r²SCAN-D4": -2.34, "B2GP-PLYP-D3(BJ)": -2.59, "CCSD(T)": -2.69}, {"member": "e⁻ + PCl5 → PCl4 + Cl⁻", "ωB97M-V": -1.22, "PBE0-D3(BJ)": -1.23, "r²SCAN-D4": -1.36, "B2GP-PLYP-D3(BJ)": -1.24, "CCSD(T)": -1.14}], "agreement": {"margin": 0.05, "all methods": {"on_each_member's_sign": {"agree": 4, "disagree": 0, "too_close_to_tell": 1}, "on_each_pair's_order": {"agree": 7, "disagree": 0, "too_close_to_tell": 3}}, "PBE0-D3(BJ) against ωB97M-V": {"on_each_member's_sign": {"agree": 4, "disagree": 0, "too_close_to_tell": 1}, "on_each_pair's_order": {"agree": 9, "disagree": 0, "too_close_to_tell": 1}, "mean_difference": 0.082, "mean_absolute_difference_as_percent_of_the_mean_size": 10.0, "mean_absolute_difference_in_changes_between_members_as_percent_of_their_mean_size": 11.7}, "r²SCAN-D4 against ωB97M-V": {"on_each_member's_sign": {"agree": 5, "disagree": 0}, "on_each_pair's_order": {"agree": 9, "disagree": 0, "too_close_to_tell": 1}, "mean_difference": 0.042, "mean_absolute_difference_as_percent_of_the_mean_size": 14.0, "mean_absolute_difference_in_changes_between_members_as_percent_of_their_mean_size": 18.2}, "B2GP-PLYP-D3(BJ) against ωB97M-V": {"on_each_member's_sign": {"agree": 5, "disagree": 0}, "on_each_pair's_order": {"agree": 9, "disagree": 0, "too_close_to_tell": 1}, "mean_difference": -0.032, "mean_absolute_difference_as_percent_of_the_mean_size": 7.5, "mean_absolute_difference_in_changes_between_members_as_percent_of_their_mean_size": 6.9}, "CCSD(T) against ωB97M-V": {"on_each_member's_sign": {"agree": 5, "disagree": 0}, "on_each_pair's_order": {"agree": 7, "disagree": 0, "too_close_to_tell": 3}, "mean_difference": -0.05, "mean_absolute_difference_as_percent_of_the_mean_size": 9.1, "mean_absolute_difference_in_changes_between_members_as_percent_of_their_mean_size": 10.2}}}, {"quantity": "the threshold at 0 K of dissociative ionisation, in eV", "methods_and_checks": ["A threshold is the least energy that an electron has to bring for the parts at rest, with no barrier or resonance calculated, and a negative one means that the step gives out energy. Single points in PySCF, in a triple-zeta basis with diffuse functions (quadruple zeta for CCSD(T)), on ωB97X-D3(BJ) structures, with a shared spin–orbit shift and, unless the value is vertical, zero-point energy. A member may never have been made. Each ion has the lowest form that any start reached. Other isomers weren't searched for, and may lie lower. The check that follows covers only the members that are marked as within it. On 16 measured thresholds of dissociative ionisation (of halomethanes, three hydrides and three carbonyls), ωB97M-V is off by a mean of 0.25 eV (2.1%), which passes the limit of 3% that was set beforehand, as do its trends."], "members": [{"member": "e⁻ + PCl → P⁺ + Cl + 2 e⁻", "ωB97M-V": 13.69, "PBE0-D3(BJ)": 13.99, "r²SCAN-D4": 14.12, "B2GP-PLYP-D3(BJ)": 13.62, "CCSD(T)": 13.68}, {"member": "e⁻ + PCl2 → PCl⁺ + Cl + 2 e⁻", "ωB97M-V": 12.43, "PBE0-D3(BJ)": 12.64, "r²SCAN-D4": 12.69, "B2GP-PLYP-D3(BJ)": 12.39, "CCSD(T)": 12.4}, {"member": "e⁻ + PCl3 → PCl2⁺ + Cl + 2 e⁻", "ωB97M-V": 11.82, "PBE0-D3(BJ)": 11.94, "r²SCAN-D4": 11.92, "B2GP-PLYP-D3(BJ)": 11.78, "CCSD(T)": 11.81}, {"member": "e⁻ + PCl4 → PCl3⁺ + Cl + 2 e⁻", "ωB97M-V": 10.69, "PBE0-D3(BJ)": 10.73, "r²SCAN-D4": 10.74, "B2GP-PLYP-D3(BJ)": 10.6, "CCSD(T)": 10.62}, {"member": "e⁻ + PCl5 → PCl4⁺ + Cl + 2 e⁻", "ωB97M-V": 9.22, "PBE0-D3(BJ)": 9.27, "r²SCAN-D4": 9.28, "B2GP-PLYP-D3(BJ)": 9.13, "CCSD(T)": 9.2}], "agreement": {"margin": 0.05, "all methods": {"on_each_member's_sign": {"agree": 5, "disagree": 0}, "on_each_pair's_order": {"agree": 10, "disagree": 0}}, "PBE0-D3(BJ) against ωB97M-V": {"on_each_member's_sign": {"agree": 5, "disagree": 0}, "on_each_pair's_order": {"agree": 10, "disagree": 0}, "mean_difference": 0.144, "mean_absolute_difference_as_percent_of_the_mean_size": 1.2, "mean_absolute_difference_in_changes_between_members_as_percent_of_their_mean_size": 6.4}, "r²SCAN-D4 against ωB97M-V": {"on_each_member's_sign": {"agree": 5, "disagree": 0}, "on_each_pair's_order": {"agree": 10, "disagree": 0}, "mean_difference": 0.18, "mean_absolute_difference_as_percent_of_the_mean_size": 1.6, "mean_absolute_difference_in_changes_between_members_as_percent_of_their_mean_size": 9.0}, "B2GP-PLYP-D3(BJ) against ωB97M-V": {"on_each_member's_sign": {"agree": 5, "disagree": 0}, "on_each_pair's_order": {"agree": 10, "disagree": 0}, "mean_difference": -0.066, "mean_absolute_difference_as_percent_of_the_mean_size": 0.6, "mean_absolute_difference_in_changes_between_members_as_percent_of_their_mean_size": 1.4}, "CCSD(T) against ωB97M-V": {"on_each_member's_sign": {"agree": 5, "disagree": 0}, "on_each_pair's_order": {"agree": 10, "disagree": 0}, "mean_difference": -0.028, "mean_absolute_difference_as_percent_of_the_mean_size": 0.2, "mean_absolute_difference_in_changes_between_members_as_percent_of_their_mean_size": 1.3}}}, {"quantity": "the threshold at 0 K of dissociative attachment, with the electron on what remains, in eV", "methods_and_checks": ["A threshold is the least energy that an electron has to bring for the parts at rest, with no barrier or resonance calculated, and a negative one means that the step gives out energy. Single points in PySCF, in a triple-zeta basis with diffuse functions (quadruple zeta for CCSD(T)), on ωB97X-D3(BJ) structures, with a shared spin–orbit shift and, unless the value is vertical, zero-point energy. A member may never have been made. Each ion has the lowest form that any start reached. Other isomers weren't searched for, and may lie lower. Thresholds of attachment aren't checked against measurements."], "members": [{"member": "e⁻ + PCl → P⁻ + Cl", "ωB97M-V": 2.65, "PBE0-D3(BJ)": 2.71, "r²SCAN-D4": 2.74, "B2GP-PLYP-D3(BJ)": 2.61, "CCSD(T)": 2.51}, {"member": "e⁻ + PCl2 → PCl⁻ + Cl", "ωB97M-V": 2.22, "PBE0-D3(BJ)": 2.29, "r²SCAN-D4": 2.32, "B2GP-PLYP-D3(BJ)": 2.17, "CCSD(T)": 2.09}, {"member": "e⁻ + PCl3 → PCl2⁻ + Cl", "ωB97M-V": 1.7, "PBE0-D3(BJ)": 1.76, "r²SCAN-D4": 1.81, "B2GP-PLYP-D3(BJ)": 1.65, "CCSD(T)": 1.59}, {"member": "e⁻ + PCl4 → PCl3⁻ + Cl", "ωB97M-V": -0.34, "PBE0-D3(BJ)": -0.25, "r²SCAN-D4": -0.25, "B2GP-PLYP-D3(BJ)": -0.41, "CCSD(T)": -0.43}, {"member": "e⁻ + PCl5 → PCl4⁻ + Cl", "ωB97M-V": -1.35, "PBE0-D3(BJ)": -1.24, "r²SCAN-D4": -1.31, "B2GP-PLYP-D3(BJ)": -1.38, "CCSD(T)": -1.33}], "agreement": {"margin": 0.05, "all methods": {"on_each_member's_sign": {"agree": 5, "disagree": 0}, "on_each_pair's_order": {"agree": 10, "disagree": 0}}, "PBE0-D3(BJ) against ωB97M-V": {"on_each_member's_sign": {"agree": 5, "disagree": 0}, "on_each_pair's_order": {"agree": 10, "disagree": 0}, "mean_difference": 0.078, "mean_absolute_difference_as_percent_of_the_mean_size": 4.7, "mean_absolute_difference_in_changes_between_members_as_percent_of_their_mean_size": 1.2}, "r²SCAN-D4 against ωB97M-V": {"on_each_member's_sign": {"agree": 5, "disagree": 0}, "on_each_pair's_order": {"agree": 10, "disagree": 0}, "mean_difference": 0.086, "mean_absolute_difference_as_percent_of_the_mean_size": 5.2, "mean_absolute_difference_in_changes_between_members_as_percent_of_their_mean_size": 1.4}, "B2GP-PLYP-D3(BJ) against ωB97M-V": {"on_each_member's_sign": {"agree": 5, "disagree": 0}, "on_each_pair's_order": {"agree": 10, "disagree": 0}, "mean_difference": -0.048, "mean_absolute_difference_as_percent_of_the_mean_size": 2.9, "mean_absolute_difference_in_changes_between_members_as_percent_of_their_mean_size": 0.9}, "CCSD(T) against ωB97M-V": {"on_each_member's_sign": {"agree": 5, "disagree": 0}, "on_each_pair's_order": {"agree": 10, "disagree": 0}, "mean_difference": -0.09, "mean_absolute_difference_as_percent_of_the_mean_size": 5.9, "mean_absolute_difference_in_changes_between_members_as_percent_of_their_mean_size": 3.4}}}]}